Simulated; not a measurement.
{"formula": "CrMnFeAl", "space_group": "R3m", "property": "Bader charges", "method": {"name": "r²SCAN, with Bader's analysis of the density", "program": "our DFT code", "known_error": "In our tests on over 100 crystals, our DFT code's and VASP's mean charges of an element differed by 0.01 e in the median, and by about 0.3 e at most, in perchlorates, where our DFT code's match a calculation with all the electrons."}, "notes": ["A Bader charge is not an oxidation state: in a salt it's usually smaller, and in an alloy it also counts how the atoms share the space.", "Our own script averages the atoms' charges, and gives any maximum of the density on a bond between two like atoms of a non-metal or metalloid to those atoms.", "Electrons between the atoms, as in an electride, count as an atom's unless the density has a maximum there.", "The remaining notes are on the crystal's structure and ground state.", "r²SCAN puts the magnetic metals Cr, Fe and Co too low in energy beside many of their compounds, so one that has been made can seem unstable, most of all where that element is among its competing phases.", "r²SCAN can give a metal moments that are too large, or that the real one lacks, and can choose the wrong order."], "caution": "The crystal's structure or ground state is in some doubt; see the notes after the results.", "structure": {"cell": {"a": 4.186, "c": 10.203}, "sites": [["Cr", "3a", 0, 0, 0], ["Mn", "3a", 0, 0, 0.2636], ["Fe", "3a", 0, 0, 0.7729], ["Al", "3a", 0, 0, 0.5136]], "relaxed_in": "r²SCAN", "starting_structure": "a calculated one from the Open Quantum Materials Database"}, "values": {"mean_charges_e": {"Cr": 0.24, "Mn": -0.41, "Fe": -0.91, "Al": 1.08}, "mean_basin_volumes_Å3": {"Cr": 12.3, "Mn": 14.5, "Fe": 15.7, "Al": 9.1}}, "ground_state": {"method": "r²SCAN", "program": "our DFT code", "energy_above_hull_meV_per_atom": 160, "magnetic_order": "antiferromagnetic"}, "notes_on_the_results": {"notes": ["The remaining notes are on the crystal's structure and ground state.", "The crystal's relaxation began in space group F-43m with 4 atoms in the primitive cell, and didn't keep that symmetry.", "Against the structure on which the magnetic orders were first compared, the lowest one's relaxation strains the crystal by up to 1.5% and shifts atoms by up to 0.13 Å."]}, "run_times": {"this_property": ["Our DFT code, r²SCAN single point with Bader charges (8 atoms, 864 k-points, spin-polarised): 71 s on 4 vCPUs (AMD EPYC)."]}}